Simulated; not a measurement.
{"formula": "MgAl2O4", "space_group": "Fd-3m", "property": "a dopant's or impurity's charge states, levels and formation energy", "of": {"defect": "P on Al's site"}, "series": ["Guests on Al's site in MgAl2O4 (Fd-3m)", "P on Al's site in different crystals"], "results": {"r²SCAN": {"method": {"name": "r²SCAN supercell at one k-point, searched from several starting structures in PBEsol, corrected for its size, and set against HSE06's band edges, with the energies of the states that are stable or nearly so from a larger supercell of 182 atoms", "program": "VASP 6.6.1 for the supercells and the alignment of the band edges, and our DFT code for the host's permittivities, gap in HSE06 and competing phases, with our own scripts for the search, the relaxations and the size correction", "known_error": "As it's run here, against 16 measured levels of s and p elements on a site (12 in Si or Ge), this method was 0.09 eV off on average, or 7% of the gap (34% at worst), where guessing mid-gap is 31% off. That passed our mark. It gave no value for 2 more. The tests of the method as it's run here weren't blind: the calculation, and our rules for which values count, were refined after results on those cases had been seen, though nothing was fitted to them. Formation energies were checked only for 8 interstitial 3d metals in Si, and were 0.43 eV (16%) from measured ones on average, and mostly too low.", "formation_energies": "They are VASP's, all lowered by 0.15 eV, which is our DFT code's difference from it on single points at a charge of +2, each with its own elements. That is because VASP's PAW files here are lighter."}, "values": {"host_band_gap_in_HSE06_eV": 7.18, "stable_charges": [2, 0], "further_charges_may_be_stable": true, "transition_levels": [{"charges": "+2/0", "above_valence_band_eV": 4.64, "below_conduction_band_eV": 2.54}], "formation_energy_with_fermi_level_at_valence_band_top_eV": {"+2": -4.83, "+1": 0.31, "0": 4.46}, "formation_energy_with_fermi_level_in_mid_gap_eV": 2.36, "growth_for_these_energies": {"favours_the_defect": "most", "chemical_potentials_from_elements_at_0_K_eV": {"P": 0.0, "Al": -2.77}, "in_equilibrium_with": ["elemental P", "solid Mg₃(PO₄)₂ from the Materials Project", "solid Al₂O₃ from the Materials Project"]}, "capture_of_a_carrier": {"charge_before": 0, "captures": "hole", "zero_phonon_line_eV": 4.15, "relaxation_energy_eV": 1.73, "mean_phonon_energy_meV": 67, "huang_rhys_factor": 26.0, "classical_barrier_to_nonradiative_capture_eV": 0.85, "emission_peak_if_radiative_eV": 2.42, "emission_width_at_300_K_eV": 0.86}}, "bader_charges": {"method": "Bader's partition of r²SCAN's density in our DFT code, on VASP's structures and spins, in units of e. They are usually much smaller than formal charges.", "by_the_cell's_charge": {"+2": {"guest": 3.73, "atom_that_it_replaces": 2.59, "nearest_neighbours": [{"element": "O", "count": 6, "mean_charge": -1.65, "in_the_perfect_crystal": -1.73}]}, "0": {"guest": 2.11, "atom_that_it_replaces": 2.59, "nearest_neighbours": [{"element": "O", "count": 3, "mean_charge": -1.65, "in_the_perfect_crystal": -1.73}]}}}, "second_code": {"method": "Our DFT code repeated the stable states in r²SCAN as single points on VASP's structures and spins, with its own PAW files and its own energies of the elements. It then searched each for a lower electronic state, with the spin free and the atoms held. The structures, the band edges, any change in a larger supercell and any hydrogen-like estimate are taken from the first calculation, so those aren't checked.", "levels_above_valence_band": {"(+2/0)": {"VASP_eV": 4.64, "dft_eV": 4.68, "difference_as_percent_of_the_gap": 0.5}}, "formation_energy_from_the_elements_in_mid_gap": {"VASP_eV": 5.27, "dft_eV": 5.12, "difference_as_percent": -2.8}, "search_by_charge": {"+2": "It found no state more than 0.05 eV lower.", "0": "It found no state more than 0.05 eV lower."}}, "g0w0": {"method": "Our DFT code ran G₀W₀ from r²SCAN, without spin–orbit coupling, on the host's own cell, with a k-mesh of 3×3×3, and on the defect's closed shells, with the supercell's 84 sites and one k-point. A closed shell's quasiparticle gives the level with the atoms held, and our own code corrects that for the cell's size, taking its charge as a point. VASP's energy of the relaxation that follows is added where an electron leaves, and subtracted where one arrives. A level that takes several electrons at once is the mean of its steps. These levels weren't converged in the cell's size or checked against measurements, and a d or f level can depend strongly on the functional from which G₀W₀ starts.", "host's_gap_eV": 8.76, "levels": {"(+2/0)": {"r²SCAN's_level_as_percent_of_HSE06's_gap": 65, "G₀W₀'s_level_above_its_valence_band_eV": 5.49, "as_percent_of_its_gap": 63, "steps": [{"from_charge": 2, "to_charge": 1, "G₀W₀'s_level_with_the_atoms_held_eV": 8.04, "r²SCAN's_relaxation_energy_eV": 1.88, "change_in_a_larger_supercell_eV": 0.08}, {"from_charge": 0, "to_charge": 1, "G₀W₀'s_level_with_the_atoms_held_eV": 3.04, "r²SCAN's_relaxation_energy_eV": 1.73, "change_in_a_larger_supercell_eV": -0.02}]}}}}, "HSE06": {"method": {"name": "HSE06 supercell at one k-point, with the atoms relaxed from where r²SCAN left them after a search in PBEsol, and corrected for its size, with r²SCAN's changes of energy in a larger supercell of 182 atoms", "program": "Our DFT code, after the semilocal runs in VASP 6.6.1, with our own scripts for the search, the relaxations and the size correction", "known_error": "As it's run here, against 18 measured levels of s and p elements on a site (13 in Si or Ge), this method was 0.08 eV off on average, or 9% of the gap (36% at worst), and mostly too high, where guessing mid-gap is 32% off. That passed our mark. The tests of the method as it's run here weren't blind: the calculation, and our rules for which values count, were refined after results on those cases had been seen, though nothing was fitted to them."}, "values": {"host_band_gap_eV": 7.18, "stable_charges": [2, 0], "further_charges_may_be_stable": true, "transition_levels": [{"charges": "+2/0", "above_valence_band_eV": 4.68, "below_conduction_band_eV": 2.51}]}}, "DD-RSH-CAM": {"method": {"name": "DD-RSH-CAM supercell at one k-point, with the atoms relaxed from where r²SCAN left them after a search in PBEsol, and corrected for its size, with r²SCAN's changes of energy in a larger supercell of 182 atoms", "program": "Our DFT code, after the semilocal runs in VASP 6.6.1, with our own scripts for the search, the relaxations and the size correction", "known_error": "As it's run here, against 16 measured levels of s and p elements on a site (13 in Si or Ge), this method was 0.10 eV off on average, or 10% of the gap (42% at worst), and mostly too high, where guessing mid-gap is 31% off. That passed our mark. It gave no value for 2 more. The tests of the method as it's run here weren't blind: the calculation, and our rules for which values count, were refined after results on those cases had been seen, though nothing was fitted to them."}, "values": {"host_band_gap_eV": 9.23, "stable_charges": [2, 0], "further_charges_may_be_stable": true, "transition_levels": [{"charges": "+2/0", "above_valence_band_eV": 6.1, "below_conduction_band_eV": 3.13}]}}}, "agreement": "The functionals r²SCAN, HSE06 and DD-RSH-CAM agree that this defect can turn positive (a donor level), and that it is stable at a charge of +2 and 0. A level counts here however deep it is, and needn't dope the crystal. Further charges may be stable in each. The one level that can be compared is (+2/0): r²SCAN, HSE06 and DD-RSH-CAM put it 65%, 65% and 66% of the way up their gaps, and differ by 1% of the gap. These results aren't independent: the hybrids start from r²SCAN's structures and spins, or from each other's, and try no other charge, and r²SCAN takes HSE06's band edges.", "formation_energy_from_the_elements_in_mid_gap": {"about": "The guest comes from its element at 0 K, and any atom that it replaces returns to its own, so no compound limits their chemical potentials. The Fermi level is in the middle of HSE06's gap, and each method has its own lowest charge there. The elements have r²SCAN's structures and magnetic orders in each method, but for weak moments and moves worth under 0.05 eV, and any change that r²SCAN found in a larger supercell is added in each. Unless it's noted otherwise, the r²SCAN and rev-vdW-DF2 values are VASP's, shifted by our DFT code's difference from it on single points in r²SCAN. The HSE06 value comes from the same code and supercells as its levels, with no dispersion forces. The rev-vdW-DF2 value comes from single points in VASP on r²SCAN's structures and spins, at each charge within 0.5 eV of the lowest in r²SCAN. HSE06's and rev-vdW-DF2's formation energies haven't been checked against measurements.", "r²SCAN": {"program": "VASP, shifted towards our DFT code", "charge": 2, "energy_eV": 5.12}, "HSE06": {"program": "our DFT code", "charge": 2, "energy_eV": 4.87, "by_charge_with_fermi_level_at_valence_band_top_eV": {"+2": -2.31, "0": 7.04}}, "rev-vdW-DF2": {"program": "VASP, shifted towards our DFT code", "charge": 2, "energy_eV": 4.85}, "agreement": {"on_the_sign": "they agree", "spread_eV": 0.27, "spread_as_percent_of_the_mean_size": 5}}, "explaining_quantities": {"about": "These are for the first supercell, and the charges that came out stable, except those whose energy is only an estimate. Each functional relaxes from the last one's structure, and stops once it's predicted to gain under 8 meV more (16 in r²SCAN, after its first step), so distances may be a few hundredths of an Å off its own minimum, or still the last one's. One k-point can split bonds that should be equal, by as much as 6% for a soft centre in a narrow gap, and so a splitting of that size doesn't show a real distortion. A guest's move off its site may be false too. Orbitals are Kohn–Sham ones at the supercell's one k-point, which misses the band edges, and count from that functional's own valence-band top with no correction for the cell's charge, so they aren't transition levels. The nearest atoms needn't all be bonded.", "host_band_edges_on_r²SCAN's_structure_with_the_mean_potentials_aligned": {"r²SCAN": {"valence_band_top_eV": 0.0, "conduction_band_bottom_eV": 6.2}, "HSE06": {"valence_band_top_eV": -0.86, "conduction_band_bottom_eV": 6.32}}, "host_static_permittivity_in_r²SCAN_principal_values": [8.0, 8.0, 8.0], "r²SCAN": {"moments_and_shares": "within VASP's atomic spheres", "nearest_atoms_of_the_replaced_atom_Å": {"O": [1.92, 1.92, 1.92, 1.92, 1.92, 1.92]}, "by_charge": {"+2": {"no_atom_moved_in_this_functional": true, "nearest_atoms_Å": {"O": [1.74, 1.74, 1.74, 1.74, 1.74, 1.74]}, "guest_off_its_site_Å": 0.0, "largest_move_of_a_host_atom_Å": 0.19, "the_cell's_moment_μB": 0, "highest_filled_orbital": {"eV": -0.07, "percent_on_the_guest": 0}, "lowest_empty_orbital": {"eV": 6.21, "percent_on_the_guest": 27}}, "0": {"nearest_atoms_Å": {"O": [1.71, 1.76, 1.77, 2.38, 2.39, 2.43]}, "guest_off_its_site_Å": 0.19, "largest_move_of_a_host_atom_Å": 0.44, "the_cell's_moment_μB": 0, "highest_filled_orbital": {"eV": 2.71, "percent_on_the_guest": 34}, "lowest_empty_orbital": {"eV": 6.95, "percent_on_the_guest": 4}}}}, "HSE06": {"moments_and_shares": "Hirshfeld's and Voronoi's, in our DFT code", "nearest_atoms_of_the_replaced_atom_Å": {"O": [1.92, 1.92, 1.92, 1.92, 1.92, 1.92]}, "by_charge": {"+2": {"nearest_atoms_Å": {"O": [1.73, 1.73, 1.73, 1.73, 1.73, 1.73]}, "guest_off_its_site_Å": 0.0, "largest_move_of_a_host_atom_Å": 0.2, "the_cell's_moment_μB": 0, "highest_filled_orbital": {"eV": -0.08, "percent_on_the_guest": 0}, "lowest_empty_orbital": {"eV": 7.44, "percent_on_the_guest": 8}}, "0": {"nearest_atoms_Å": {"O": [1.69, 1.74, 1.74, 2.39, 2.39, 2.42]}, "guest_off_its_site_Å": 0.19, "largest_move_of_a_host_atom_Å": 0.44, "the_cell's_moment_μB": 0, "highest_filled_orbital": {"eV": 3.04, "percent_on_the_guest": 36}, "lowest_empty_orbital": {"eV": 7.96, "percent_on_the_guest": 2}}}}, "DD-RSH-CAM": {"moments_and_shares": "Hirshfeld's and Voronoi's, in our DFT code", "nearest_atoms_of_the_replaced_atom_Å": {"O": [1.91, 1.91, 1.91, 1.91, 1.91, 1.91]}, "by_charge": {"+2": {"nearest_atoms_Å": {"O": [1.72, 1.72, 1.72, 1.72, 1.72, 1.72]}, "guest_off_its_site_Å": 0.0, "largest_move_of_a_host_atom_Å": 0.21, "the_cell's_moment_μB": 0, "highest_filled_orbital": {"eV": -0.09, "percent_on_the_guest": 0}, "lowest_empty_orbital": {"eV": 9.65, "percent_on_the_guest": 4}}, "0": {"nearest_atoms_Å": {"O": [1.64, 1.69, 1.69, 2.5, 2.5, 2.51]}, "guest_off_its_site_Å": 0.29, "largest_move_of_a_host_atom_Å": 0.49, "the_cell's_moment_μB": 0, "highest_filled_orbital": {"eV": 3.37, "percent_on_the_guest": 42}, "lowest_empty_orbital": {"eV": 10.08, "percent_on_the_guest": 1}}}}}, "structure": {"host": {"relaxed_in": "r²SCAN", "relaxed_by": "our DFT code", "origin_choice": 2, "cell": {"a": 8.085}, "sites": [["Mg", "8a", 0.125, 0.125, 0.125], ["Al", "16d", 0.5, 0.5, 0.5], ["O", "32e", 0.2636, 0.2636, 0.2636]], "starting_structure": "a measured one from the Crystallography Open Database"}, "defect_in_r²SCAN": {"supercell_vectors_Å": [[-8.085, -4.042, 4.042], [-4.042, 4.042, 8.085], [-4.042, 8.085, -4.042]], "the_16_nearest_atoms_from_the_guest_by_charge_Å": {"+2": [["O", -0.05, -0.05, -1.74], ["O", 0.05, 1.74, 0.06], ["O", 1.74, 0.05, 0.05], ["O", -1.74, -0.05, -0.05], ["O", 0.05, 0.05, 1.74], ["O", -0.05, -1.74, -0.05], ["Al", 2.04, 2.04, -0.02], ["Al", 0.02, -2.04, -2.04], ["Al", -0.02, 2.04, 2.04], ["Al", -2.04, -2.04, 0.02], ["Al", -2.04, 0.02, -2.04], ["Al", 2.04, -0.03, 2.05], ["O", -1.86, -1.86, -1.86], ["O", 1.86, 1.86, 1.87], ["Mg", -1.03, 3.04, -1.03], ["Mg", 1.03, -3.04, 1.03]], "0": [["O", 0.16, 1.7, 0.16], ["O", -1.76, -0.16, -0.04], ["O", -0.04, -0.17, -1.77], ["O", 0.31, 0.12, 2.36], ["O", 2.37, 0.13, 0.31], ["O", -0.12, -2.42, -0.12], ["Al", -1.97, -0.12, -1.97], ["Al", 0.09, -2.23, -1.9], ["Al", -1.9, -2.23, 0.09], ["Al", 0.14, 1.92, 2.26], ["Al", 2.26, 1.92, 0.14], ["Al", 2.15, -0.07, 2.15], ["Mg", -0.93, 2.96, -0.93], ["Mg", -2.92, 0.94, 1.14], ["Mg", 1.14, 0.94, -2.92], ["O", -1.84, -1.99, -1.84]]}}}, "notes": {"on all the methods": ["Charges from +2 to 0 were calculated, in a supercell of 84 atoms whose images lie 9.9 Å apart. There, at one mean-value k-point, away from Γ, VASP relaxed 37 defect structures with PBEsol, and then, with r²SCAN, the best at each charge that the defect held. A relaxation stops, often at its first step in the second functional, once it is predicted to gain under 4 meV more in the first or 8 meV in the second (16 after its first step), and that gain is counted. One that runs out of steps may have up to 50 meV left. The size correction (after Kumagai and Oba) uses a static permittivity of 8.0. Of the structures in PBEsol, 20 began from random distortions, at charges of +2, +1 and 0. Where PBEsol left other forms near the best there, the lowest few were relaxed in r²SCAN too. Last, six in PBEsol began from the best structure of a nearby charge. That stage found no clearly lower state that is counted.", "No run was made at a negative charge, since the search stops where PBEsol shows no level of the defect's own for more electrons, so such a state isn't ruled out.", "Only the nearest neighbours are listed, so longer bonds may be left out.", "Every value leaves out spin–orbit coupling, which in r²SCAN hardly changes the host's gap.", "The host was relaxed with its symmetry kept. On a coarser k-mesh that both codes took, VASP's gap with the supercell's PAW files differs from our DFT code's in HSE06 by −0.018 eV (−0.3%), and in DD-RSH-CAM by −0.079 eV (−0.9%). The conduction-band bottom is set by our DFT code's gap, so depths below it from VASP's cells would change by as much against VASP's own.", "DD-RSH-CAM's share of exact exchange comes from the electronic permittivity in r²SCAN, and wasn't made self-consistent. Fitted to the screening in the random-phase approximation on r²SCAN's bands, its inverse range is 1.50 Å⁻¹.", "The search can still miss a lower structure. In 91 settled defects of a random sample, twelve further random starting structures at each charge that they held lowered the least energy at some Fermi level by over 0.1 eV in 11, in r²SCAN's first supercell. The median of those falls was 0.4 eV (17% of the gap), and the largest 1.9 eV. Counting unstable charges too, 27 of 424 states fell by over 0.1 eV. This record's values include no such further random structures.", "To scale any error here, 0.1 eV is 1.4% of this crystal's gap in HSE06. The tests and other runs of ours that the methods' notes cite mostly used earlier builds of the programs."], "on r²SCAN": ["Aligned by the mean electrostatic potential, HSE06's valence-band top lies 0.86 eV below r²SCAN's, and its conduction-band bottom 0.11 eV above r²SCAN's, whose gap is 6.20 eV with the supercell's settings. Unless it is said below, a deep level stays put while those edges move, so its depth changes by that edge's shift.", "With r²SCAN, VASP also relaxed the states that are stable or nearly so in a larger supercell, of 182 atoms whose images lie 12.8 Å apart, and corrected them likewise. That changed their energies by −0.11 eV at +2, −0.03 eV at +1 and −0.05 eV at 0. The results include those changes, while the structures and the relaxation that follows a capture are the first cell's. Any other charge takes the change of the nearest one that was repeated. Counting from the valence-band top, the first cell alone gave (+2/0) at 4.61 eV. A still larger cell might move the formation energy by up to as much again, either way.", "The level (+2/0) takes more than one electron at once (negative U), and there the charge +1 lies 0.50 eV higher.", "At a charge of +2, it has 6 O at 1.74 Å, where Al had 6 O at 1.92 Å. At a charge of 0, it has 3 O at 1.71 to 1.77 Å, where Al had 6 O at 1.92 Å (of which 3 O are now 2.38 to 2.43 Å away).", "At a charge of 0 the defect can capture a hole from the valence-band top, which frees 4.15 eV. The atoms then move, by 2.3 amu^½ Å in mass-weighted distance, and give 1.73 eV to phonons, so the emission peaks at 2.42 eV. Of that relaxation, 0.46 eV is the correction for the cell's size, mostly for the ions' polarisation beyond it. The motion and its forces are only those within the cell. By the forces that set off that motion, the phonons' mean energy is 67 meV, and so the Huang–Rhys factor is 26. That makes the band 0.80 eV wide at half its height in the cold, and 0.86 eV at 300 K. The two states' parabolas cross 0.85 eV up, which is the classical barrier to capture without light. Any error in HSE06's gap passes into these energies. This capture is at the level (+1/0), 4.15 eV above the valence-band top and 3.03 eV below the conduction-band bottom. That isn't among the levels above, since the state at a charge of +1 misses being stable by 0.50 eV where it comes nearest. In that state, with one unpaired electron and 43% of the atoms' spin on one P, it has 4 O at 1.65 to 1.99 Å, where Al had 6 O at 1.92 Å (of which 2 O are now 2.12 to 2.29 Å away). Stiff modes rule the phonons' mean energy, so the Huang–Rhys factor is a lower bound. The hole is taken from its band's edge, though by this method it first traps itself in this crystal, by 0.67 eV, which would lower the zero-phonon line by as much. In our tests of an earlier version of this method in GaN, emission peaks were 0.15 to 0.9 eV too low, or 4 to 26% of its gap.", "O₂ is taken as no richer than at 1000 K and 1 bar, and all else is at 0 K. With the Fermi level less than 2.41 eV above the valence-band top its energy is below zero, so it would form until it had pushed the Fermi level back.", "HSE06 often makes so wide a gap too narrow, by a few tenths of an eV or, in the widest, by over 2 eV, so levels may lie further from one edge or both than is given, and one just inside the true gap may be missed. The edges' error also passes into the formation energies of charged states, and of those with a shallow or localised carrier.", "The chemical potentials rest on energies at 0 K in r²SCAN, by our DFT code, of the elements, the host and any competing phases, each relaxed within its symmetry and searched for lower magnetic states in small cells. Those phases were picked from lists of known and predicted crystals by earlier calculations and learned potentials' estimates, so one may have been missed. Unmeasured cells that seem to be only the host with a little of the guest weren't counted."], "on HSE06": ["Our DFT code then relaxed the perfect cell and three of the defect's structures in HSE06, on the same lattice. The perfect cell's atoms hardly moved. The valence-band top and the gap of 7.18 eV are HSE06's by our DFT code for the crystal's own cell, whose atoms were relaxed likewise, but on a k-mesh and with its symmetry kept. That hardly changed the gap.", "At each structure's end our DFT code searched for a lower electronic state, with the net spin free. The atoms were held in that search, so it can miss a state that is lower only once they have moved. For the states that count it found none more than 0.03 eV lower.", "With r²SCAN, VASP also relaxed the states that are stable or nearly so in a larger supercell, of 182 atoms whose images lie 12.8 Å apart, and corrected them likewise. That changed their energies by −0.11 eV at +2, −0.03 eV at +1 and −0.05 eV at 0. HSE06 wasn't run in that cell, and its energies at those charges are given the same changes. Any other charge takes the change of the nearest one that was repeated.", "As the Fermi level rises through the gap, the defect's charge goes from +2 to 0. (+2/0) lies 4.68 eV above the valence-band top and 2.51 eV below the conduction-band bottom. It takes more than one electron at once (negative U), and there the charge +1 lies 0.68 eV higher. No negative state was found to be stable in the gap.", "Counting from the valence-band top, the study from r²SCAN's energies, in the same gap, has (+2/0) at 4.64 eV.", "At a charge of +2, it has 6 O at 1.73 Å, where Al had 6 O at 1.92 Å. At a charge of 0, it has 3 O at 1.69 to 1.74 Å, where Al had 6 O at 1.92 Å (of which 3 O are now 2.39 to 2.42 Å away).", "The defect's own relaxation in HSE06 gained 0.01 eV at +2, 0.01 eV at +1 and 0.03 eV at 0.", "HSE06 often makes so wide a gap too narrow, by a few tenths of an eV or, in the widest, by over 2 eV, so levels may lie further from one edge or both than is given, and one just inside the true gap may be missed."], "on DD-RSH-CAM": ["Our DFT code then relaxed the perfect cell and three of the defect's structures in DD-RSH-CAM, on the same lattice. The perfect cell's atoms moved by up to 0.01 Å, which gained 0.05 eV, and the defect's structures were given the same moves beforehand. The valence-band top and the gap of 9.24 eV are DD-RSH-CAM's by our DFT code for the crystal's own cell, whose atoms were relaxed likewise, but on a k-mesh and with its symmetry kept. That narrowed the gap by 0.02 eV. DD-RSH-CAM's share of exact exchange falls from 100% at short range to 34% at long range, which is the inverse of the crystal's electronic permittivity, and is half way between at 0.3 Å.", "At each structure's end our DFT code searched for a lower electronic state, with the net spin free. The atoms were held in that search, so it can miss a state that is lower only once they have moved. For the states that count it found none more than 0.03 eV lower.", "With r²SCAN, VASP also relaxed the states that are stable or nearly so in a larger supercell, of 182 atoms whose images lie 12.8 Å apart, and corrected them likewise. That changed their energies by −0.11 eV at +2, −0.03 eV at +1 and −0.05 eV at 0. DD-RSH-CAM wasn't run in that cell, and its energies at those charges are given the same changes. Any other charge takes the change of the nearest one that was repeated.", "As the Fermi level rises through the gap, the defect's charge goes from +2 to 0. (+2/0) lies 6.10 eV above the valence-band top and 3.13 eV below the conduction-band bottom. It takes more than one electron at once (negative U), and there the charge +1 lies 0.79 eV higher. No negative state was found to be stable in the gap.", "Counting from the valence-band top, the study from r²SCAN's energies, in HSE06's gap of 7.2 eV, has (+2/0) at 4.64 eV. That puts (+2/0) 2.54 eV below HSE06's conduction-band bottom.", "At a charge of +2, it has 6 O at 1.72 Å, where Al had 6 O at 1.91 Å. At a charge of 0, it has 3 O at 1.64 to 1.69 Å, where Al had 6 O at 1.91 Å (of which 3 O are now 2.50 Å away), and lies 0.3 Å off the site.", "The defect's own relaxation in DD-RSH-CAM gained 0.04 eV at +2, 0.07 eV at +1 and 0.17 eV at 0.", "In our tests on oxides of Zn, Cd or main-group metals, DD-RSH-CAM's gap was usually wider than the measured one, in nine of them by 0.7 eV on average. So this gap may be too wide, and levels may lie nearer one edge or both than is given."]}, "run_times": ["HSE06 single point, with a search for lower states, in our DFT code (84 atoms): 163 s on 8 vCPUs (AMD EPYC).", "HSE06 relaxation, with a search for lower states, in our DFT code, 4 runs (84 atoms): 75 to 389 s each on 8 vCPUs (AMD EPYC).", "HSE06 band edges of the host in our DFT code (14 atoms): 12 s on 16 vCPUs (AMD EPYC).", "HSE06 relaxation of the host's own cell in our DFT code (14 atoms): 20 s on 8 vCPUs (AMD EPYC).", "HSE06 band edges of the host in our DFT code (14 atoms): 80 s on 8 vCPUs (Intel Xeon).", "DD-RSH-CAM single point, with a search for lower states, in our DFT code (84 atoms): 335 s on 8 vCPUs (AMD EPYC).", "DD-RSH-CAM relaxation, with a search for lower states, in our DFT code, 4 runs (84 atoms): 305 to 825 s each on 8 vCPUs (AMD EPYC).", "DD-RSH-CAM band edges of the host in our DFT code (14 atoms): 18 s on 16 vCPUs (AMD EPYC).", "DD-RSH-CAM relaxation of the host's own cell in our DFT code (14 atoms): 108 s on 8 vCPUs (Intel Xeon).", "DD-RSH-CAM band edges of the host in our DFT code (14 atoms): 52 s on 8 vCPUs (AMD EPYC).", "HSE06 single point of a reference in our DFT code, 2 runs (1 to 4 atoms): 11 to 20 s each on 8 vCPUs (AMD EPYC).", "r²SCAN single point, with a search for lower states, in our DFT code, 3 runs (84 atoms): 31 to 34 s each on 8 vCPUs (AMD EPYC).", "r²SCAN single point of a reference in our DFT code, 2 runs (1 to 4 atoms): 3 s each on 8 vCPUs (AMD EPYC).", "G₀W₀ of the host in our DFT code (14 atoms): 7 s on 16 vCPUs (AMD EPYC).", "G₀W₀ of a doped supercell in our DFT code, 2 runs (84 atoms): 165 to 166 s each on 16 vCPUs (Intel Xeon)."]}